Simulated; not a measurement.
{"formula": "RbEuMnO3", "space_group": "Cmcm", "property": "relaxed structure and formation energy", "method": {"name": "r²SCAN+U (U = 1.7 eV on Mn)", "program": "dft", "known_error": "On oxides and halides with a U in our tests, it missed measured formation enthalpies by 0.03 eV per atom and volumes by 1% on average. Its competing phases and elements may have used any of our builds. Put on one zero, their energies agreed within 0.13 meV per atom in nine of ten, but about one magnetic run in fifty ended in another state."}, "notes": ["The hull is built from a list of measured and predicted phases of these elements, in the same method. Most of those were relaxed by a learned potential and then loosely by DFT, which in a few left the potential's cell as it was.", "The energies of the metals with a U, and of O₂, F₂ and Cl₂, each have a shift that is fitted to measured formation enthalpies.", "A label such as O1 counts that element's sites, in the structure's order.", "The formation energy is relative to bcc Rb, distorted bcc Eu (antiferromagnetic in r²SCAN), Mn's fitted energy and O₂'s fitted energy.", "Our list of phases has no other structure of this formula, so none was compared.", "r²SCAN puts Eu's filled 4f levels too high, which narrows the gap of a compound of divalent Eu or closes it, and its volume can be 5% too small. It also binds trivalent Eu too weakly, by about 0.6 eV for each Eu atom beyond its usual error, in our test against measurement.", "Its gap is called direct or indirect in the zone of the magnetic cell, which is twice as large as the crystal's primitive cell and folds its bands.", "Beside the open 4f shell of trivalent Ce, Eu or Yb, the gap in r²SCAN+U usually opens at the 4f levels, and was 4 to 8 times too narrow in our tests on five oxides.", "r²SCAN+U can choose the wrong magnetic order, or give one to a crystal that really has none."], "caution": "Some of these results are doubtful; see the notes after them.", "values": {"formation_energy_eV_per_atom": -2.287, "energy_above_hull_meV_per_atom": 95, "band_gap_eV": 0.28, "gap_is_direct": true, "least_direct_gap_eV": 0.28, "density_g_per_cm3": 5.09, "volume_Å3_per_atom": 18.5, "magnetic_order": "antiferromagnetic", "kind_of_order_is_decided_in_this_method": true, "net_moment_μB_per_formula_unit": 0.0, "dimensions_of_bonding": 3, "is_polar": false, "nearest_neighbours_Å": {"Mn–O": 1.94, "Eu–O": 2.35, "Rb–O": 3.02}, "neighbours": {"Rb": "8 O (2 at 3.02, 4 at 3.34 and 2 at 3.37 Å) [1 more O at 3.91 Å]", "Eu": "6 O (4 at 2.35 and 2 at 2.45 Å) [EuO₆ octahedron, angles 78 to 102°]", "Mn": "4 O (2 at 1.94 and 2 at 2.10 Å) [MnO₄, with angles of 101, 120 and 136°]", "O1": "2 Mn at 2.10 Å (120° apart), 2 Eu at 2.45 Å and 2 Rb at 3.02 Å", "O2": "1 Mn at 1.94 Å, 2 Eu at 2.35 Å and 3 Rb (2 at 3.34 and 1 at 3.37 Å)"}, "shortest_distances_of_other_pairs_Å": {"Eu–Mn": 3.08, "Rb–Mn": 3.4, "Rb–Rb": 3.64, "Eu–Eu": 3.64, "Mn–Mn": 3.64}, "lowest_mixture_of_other_formulas": [{"formula": "Rb2Mn3O4", "space_group": "C2/c", "share_of_atoms": 0.375, "formation_energy_eV_per_atom": -1.792, "structure_is_from": "the Materials Project"}, {"formula": "RbEuO2", "space_group": "R-3m", "share_of_atoms": 0.333, "formation_energy_eV_per_atom": -2.583, "structure_is_from": "the Materials Project"}, {"formula": "Eu2MnO4", "space_group": "I4/mmm", "share_of_atoms": 0.292, "formation_energy_eV_per_atom": -2.912, "structure_is_by_analogy": true}], "energy_above_that_mixture_meV_per_atom": 95}, "structure": {"cell": {"a": 3.639, "b": 12.653, "c": 9.644}, "sites": [["Rb", "4c", 0, 0.2759, 0.25], ["Eu", "4a", 0, 0, 0], ["Mn", "4c", 0, 0.5488, 0.25], ["O", "4c", 0, 0.9665, 0.25], ["O", "8f", 0, 0.3931, 0.5634]], "relaxed_in": "r²SCAN+U (U = 1.7 eV on Mn)", "before_relaxation": {"source": "a calculated one from the Open Quantum Materials Database", "space_group": "Cmcm", "cell": {"a": 3.566, "b": 12.554, "c": 9.485}, "sites": [["Rb", "4c", 0, 0.2812, 0.25], ["Eu", "4a", 0, 0, 0], ["Mn", "4c", 0, 0.561, 0.25], ["O", "4c", 0, 0.9896, 0.25], ["O", "8f", 0, 0.3837, 0.5702]]}}, "notes_on_the_results": {"notes": ["DFT reaches this structure both by itself and after a learned potential has taken the relaxation's first steps. No distortion of lower symmetry was looked for, except any that an order of spins or orbitals brings, so the crystal may be unstable against one.", "Through its 6 O, Eu shares edges with 2 Eu and 4 Mn, and corners with 2 Eu (Eu–O–Eu 160°). Through its 4 O, Mn shares edges with 4 Eu, and corners with 2 Mn (Mn–O–Mn 120°). That count leaves out Rb.", "Its Eu has a moment of about 6 μB, which marks it as trivalent, or nearly so. The real trivalent ion has no moment in its ground state, since its orbital moment, which is left out here, cancels its spin. r²SCAN+U also puts its one empty majority-spin 4f level at or just above the Fermi level, which closes any real gap or makes it far too narrow.", "In its magnetic order, a distortion strains the crystal by up to 0.3% and shifts atoms by up to 0.02 Å, which is averaged out in the structure that is given. Before that averaging, Eu has 6 O (2 at 2.32, 2 at 2.37 and 2 at 2.45 Å); Mn has 4 O (2 at 1.94, 1 at 2.08 and 1 at 2.11 Å).", "Occupations of the d shells' natural orbitals, out of 1 for each spin, with U = 1.7 eV on Mn: Mn, majority 0.99 × 2, 0.98, 0.97, 0.90 and minority 0.14, 0.10, 0.08, 0.07, 0.05.", "The electrons with a U may settle in several states, and this is the lowest that a search found in this cell."]}, "run_times": {"relaxation_and_ground_state": ["The learned potential PET-OMat, first guess at the structure, which DFT may not use (12 atoms): 6 s on 4 vCPUs (AMD EPYC).", "r²SCAN+U single point, 11 runs (spin-polarised): from 13 s (12 atoms, 81 k-points) to 51 s (12 atoms, 96 k-points, light settings) on 4 vCPUs (Intel Xeon), summing to 5.9 min.", "r²SCAN+U single point, 9 runs (spin-polarised): from 9 s to 56 s (both of those: 24 atoms, 48 k-points, light settings) on 16 vCPUs (Intel Xeon), summing to 3.7 min.", "r²SCAN+U search for the lowest filling of the orbitals, 3 runs (spin-polarised, light settings): from 53 s to 88 s (both of those: 12 atoms, 12 k-points) on 4 vCPUs (Intel Xeon), summing to 3.8 min.", "r²SCAN+U relaxation, 3 runs (spin-polarised): from 22 s (12 atoms, 80 k-points, 7 steps) to 42 s (24 atoms, 40 k-points, 6 steps) on 16 vCPUs (Intel Xeon), summing to 89 s.", "r²SCAN+U single point with band energies, 3 runs (24 atoms, 90 k-points, spin-polarised): from 56 s (bands at 11 k-points) to 2.4 min (bands at 124 k-points) on 16 vCPUs (Intel Xeon), summing to 4.4 min.", "Together these used 3.2 vCPU-hours."]}}